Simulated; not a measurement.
{"material": "amorphous SiO₂/largely crystalline HfO₂ with an oxide layer of 75% Al and 25% Ba", "family": "dipole layers between amorphous silica and largely crystalline hafnia", "design": {"dopant": "Ba", "codopant": "Al", "share": 75}, "added_cations_1e14_per_cm2": {"Al": 5.44, "Ba": 1.81}, "method": "Learned potentials made this structure. NEP89 quenched the two films, and PET-MAD relaxed them, and then, with every mass set to 25 u, melted the middle of the stack at 5000 K, held it at 3200 K for 4.5 ps, cooled it to 1400 K in 9 ps and then to 100 K, and relaxed it. r²SCAN at 500 eV (PAW, Γ point, dipole correction) then relaxed it for up to 12 steps, towards 0.12 eV/Å. Atoms tagged 0 stayed where the potentials put them, and those tagged 2 moved as one body. The undoped stacks' and crystalline oxides' values were calculated beforehand in the DFT code, with the same PAW files. A threshold shift is the vacuum step of a blank, which is the same stack with a layer of HfO₂, less this stack's.", "check_against_measurements": "This method missed its check: for six elements, differences between mean shifts were 0.32 V off, where 0.25 was allowed and predicting no change gives 0.44. That supports a large change's direction, and not its size. The other quantities are unchecked. Measured with Al alone, in other stacks: +40 mV for each 10¹⁴/cm² (Suarez-Segovia et al., IEEE Electron Device Letters), and +0.12 V for 0.56 nm of its oxide (Zheng et al., IEEE Transactions on Electron Devices, 2022). No measured shift was compared for Ba.", "limits": "There is no silicon channel, gate metal or fixed charge, and the layer was put at the interface by hand. The potentials have no explicit long-range electrostatics. PET-MAD's energies favour large dipoles more than r²SCAN's do, so it probably exaggerates differences between layers. The slab's free faces can set its gap. The melt's height is fixed by an assumed volume for each oxide, which the added thickness mostly repeats.", "note": "This is one small glass. Its step scatters from glass to glass by 0.6 to 1.2 V, depending on the layer, so only the mean of many is a prediction. A state's shares are as the DFT code divides it among the atoms, and another division would give other shares.", "zero_of_the_shifts": "The blank only adds HfO₂ to HfO₂, which should shift nothing, yet its vacuum step lies 0.26 ± 0.05 V from that of the stack with no layer, for an unknown cause. So the zero of these shifts is unsure by about that much, and those from the blank were mostly more negative than the measured ones.", "threshold_shift_of_all_cells_V": {"mean": -0.43, "standard_error": 0.08, "cells": 127, "mean_from_the_stack_with_no_layer": -0.165}, "r2SCAN": {"vacuum_step_hafnia_less_silica_eV": -0.99, "slab_gap_eV": 4.207, "highest_filled_state_shares": {"O": 0.95, "Si": 0.0, "Hf": 0.05, "Al": 0.0, "Ba": 0.0}, "lowest_empty_state_shares": {"O": 0.56, "Si": 0.04, "Hf": 0.31, "Al": 0.05, "Ba": 0.03}, "threshold_shift_V": 0.242, "largest_force_left_eV_per_angstrom": 0.078, "dopants": {"Al": {"effective_coordination_number": 3.85, "oxygen_bond_angstrom": 1.773, "share_of_its_oxygens_on_Si": 0.64, "share_of_its_oxygens_on_Hf": 0.32}, "Ba": {"effective_coordination_number": 5.25, "oxygen_bond_angstrom": 2.748, "share_of_its_oxygens_on_Si": 0.46, "share_of_its_oxygens_on_Hf": 0.62}}, "Si_O_Si_bridges": 40, "oxygens_on_one_Si": 16, "O_O_bonds": 0}, "structure_from_the_learned_potentials": {"cell_angstrom": [10.5, 10.5, 28.0], "elements": "O Si Si O Si Si O O O O O O O O Si Si O Si O O Si O Si O O O O O O O O O Si Si Si Si O Si O O O O O O O O O Si Si Si O O Si O Si Si Si O O Si O Si O O O O O O O O Si O O O O Hf O Hf Hf O O Hf O O Hf O O O O O O O O O Hf O O O O Hf Hf O Hf Hf Hf O O Hf O Hf O O Hf Hf Hf O Hf O Hf Hf O Hf O O O O O O O O O O O O Hf O O Hf O O Hf Hf O O Al O O O O O O Al O O Al O Al Ba O Al Ba O Al", "tags": "0011110101001001111010101000011110000011100111111000010001011110000010012121122121112112222211121212122112222122222112121111111221211112222112121111111111111111111", "positions_angstrom": [[3.792, 8.636, 7.402], [7.759, 6.128, 5.669], [9.54, 1.265, 9.202], [7.79, 1.108, 14.962], [10.436, 8.814, 8.693], [1.551, 8.954, 11.481], [2.529, 9.743, 5.473], [4.293, 5.055, 9.631], [0.84, 8.974, 7.276], [9.63, 7.411, 8.668], [9.82, 1.981, 7.804], [0.315, 0.647, 5.784], [0.862, 8.784, 10.039], [5.934, 2.507, 5.378], [5.158, 8.145, 8.143], [6.395, 0.285, 11.601], [6.798, 4.76, 11.162], [3.193, 1.008, 8.812], [6.945, 9.375, 12.161], [5.305, 6.587, 7.761], [0.833, 8.569, 16.228], [7.894, 6.068, 7.28], [4.394, 5.765, 13.538], [7.062, 10.428, 5.332], [8.353, 2.114, 9.88], [6.581, 5.103, 5.22], [7.075, 1.338, 7.53], [5.059, 8.904, 5.095], [7.426, 7.683, 5.26], [5.134, 8.381, 9.75], [3.116, 8.446, 11.476], [4.739, 10.487, 11.665], [5.281, 4.488, 10.786], [0.003, 4.905, 5.808], [1.467, 10.311, 6.557], [2.9, 5.617, 5.602], [6.392, 8.9, 7.4], [5.436, 4.038, 5.686], [5.974, 3.045, 9.7], [4.157, 0.893, 19.141], [0.226, 1.515, 10.263], [0.161, 3.307, 5.654], [8.515, 2.015, 5.482], [4.449, 4.836, 12.166], [0.892, 8.107, 12.657], [1.669, 0.106, 11.869], [2.74, 1.98, 10.076], [0.567, 3.641, 13.47], [6.092, 1.564, 8.833], [7.073, 1.446, 5.912], [10.377, 5.223, 7.406], [4.625, 1.343, 8.11], [3.629, 8.592, 5.766], [8.792, 4.896, 9.443], [6.535, 8.962, 5.761], [9.963, 1.967, 6.184], [4.356, 5.309, 8.025], [1.481, 2.696, 12.367], [9.2, 5.596, 5.086], [1.531, 1.611, 11.144], [3.257, 10.081, 9.528], [4.16, 9.353, 10.633], [9.478, 10.146, 8.903], [1.372, 5.433, 5.134], [4.016, 4.548, 5.015], [2.956, 5.472, 7.227], [5.168, 4.098, 7.301], [2.117, 0.875, 7.631], [9.659, 2.832, 13.577], [3.246, 7.139, 5.194], [9.157, 5.873, 8.259], [6.434, 0.443, 9.951], [4.264, 7.301, 22.985], [2.941, 6.132, 16.837], [0.767, 10.115, 22.94], [6.152, 10.226, 18.863], [6.171, 3.917, 17.108], [0.766, 3.496, 21.45], [4.267, 8.747, 21.463], [2.459, 1.187, 17.22], [6.018, 4.91, 20.969], [2.506, 5.156, 18.766], [7.701, 3.731, 19.316], [9.568, 3.728, 17.398], [4.265, 3.495, 21.453], [5.515, 6.938, 13.619], [9.619, 1.161, 17.113], [6.018, 10.16, 20.979], [0.765, 4.861, 22.925], [7.764, 10.115, 22.94], [7.768, 4.862, 22.926], [2.516, 4.909, 20.97], [6.081, 1.45, 17.633], [0.355, 5.22, 13.162], [2.395, 10.217, 18.854], [7.763, 2.057, 22.981], [0.676, 7.214, 15.332], [7.763, 7.302, 22.984], [2.564, 3.72, 17.186], [6.015, 6.157, 22.555], [4.154, 7.659, 17.576], [4.264, 2.055, 22.984], [0.766, 8.749, 21.466], [0.779, 2.386, 17.675], [6.026, 0.22, 15.782], [2.517, 2.381, 21.168], [9.516, 7.634, 21.174], [7.766, 8.748, 21.464], [9.515, 10.161, 20.984], [7.926, 2.402, 17.84], [6.015, 7.634, 21.173], [2.515, 10.162, 20.981], [9.515, 6.156, 22.556], [9.514, 0.914, 22.565], [2.515, 6.157, 22.555], [0.746, 9.044, 19.402], [9.626, 5.125, 18.917], [0.766, 2.057, 22.98], [9.486, 10.073, 18.856], [6.015, 0.91, 22.562], [0.712, 0.983, 19.061], [8.994, 10.076, 15.637], [0.771, 6.146, 18.636], [4.154, 8.879, 19.294], [0.893, 3.65, 19.282], [4.822, 1.995, 15.581], [7.586, 10.05, 17.064], [9.515, 2.382, 21.17], [4.27, 10.113, 22.937], [7.986, 6.093, 18.419], [4.267, 4.861, 22.926], [4.219, 6.269, 19.092], [0.543, 9.859, 15.206], [2.228, 8.825, 17.086], [6.086, 5.288, 18.704], [9.516, 4.909, 20.968], [6.014, 2.382, 21.169], [7.764, 3.496, 21.451], [2.516, 7.635, 21.173], [4.305, 3.725, 19.206], [4.177, 2.298, 17.782], [2.516, 0.912, 22.563], [7.751, 8.991, 19.386], [0.766, 7.301, 22.984], [7.941, 2.379, 13.684], [9.923, 8.782, 17.106], [7.98, 1.037, 19.236], [5.813, 6.683, 17.165], [5.096, 9.524, 17.114], [2.841, 6.16, 13.95], [5.145, 9.739, 14.341], [5.711, 3.554, 15.407], [6.974, 1.586, 12.385], [7.733, 8.73, 14.72], [1.143, 6.715, 13.671], [4.45, 4.674, 14.85], [7.727, 3.716, 10.071], [2.734, 0.629, 14.349], [7.11, 3.725, 14.445], [2.718, 4.828, 15.619], [8.004, 6.29, 15.762], [1.553, 3.643, 14.814], [6.303, 8.597, 13.6]]}, "structure_after_r2SCAN": {"cell_angstrom": [10.5, 10.5, 28.0], "elements": "O Si Si O Si Si O O O O O O O O Si Si O Si O O Si O Si O O O O O O O O O Si Si Si Si O Si O O O O O O O O O Si Si Si O O Si O Si Si Si O O Si O Si O O O O O O O O Si O O O O Hf O Hf Hf O O Hf O O Hf O O O O O O O O O Hf O O O O Hf Hf O Hf Hf Hf O O Hf O Hf O O Hf Hf Hf O Hf O Hf Hf O Hf O O O O O O O O O O O O Hf O O Hf O O Hf Hf O O Al O O O O O O Al O O Al O Al Ba O Al Ba O Al", "tags": "0011110101001001111010101000011110000011100111111000010001011110000010012121122121112112222211121212122112222122222112121111111221211112222112121111111111111111111", "positions_angstrom": [[3.792, 8.636, 7.402], [7.759, 6.128, 5.669], [9.537, 1.223, 9.184], [7.93, 0.618, 14.993], [10.404, 8.782, 8.64], [1.507, 8.641, 11.386], [2.529, 9.743, 5.473], [4.293, 4.962, 9.603], [0.84, 8.974, 7.276], [9.56, 7.419, 8.616], [9.82, 1.981, 7.804], [0.315, 0.647, 5.784], [0.864, 8.618, 9.93], [5.934, 2.507, 5.378], [5.158, 8.145, 8.143], [6.407, -0.116, 11.491], [6.772, 4.75, 10.995], [3.212, 0.922, 8.798], [6.819, 8.865, 11.851], [5.305, 6.587, 7.761], [0.973, 7.856, 15.932], [7.894, 6.068, 7.28], [4.421, 5.13, 13.352], [7.062, 10.428, 5.332], [8.354, 2.069, 9.884], [6.581, 5.103, 5.22], [7.075, 1.338, 7.53], [5.059, 8.904, 5.095], [7.426, 7.683, 5.26], [5.13, 8.288, 9.739], [3.098, 8.241, 11.39], [4.732, 10.307, 11.619], [5.313, 4.217, 10.63], [0.003, 4.905, 5.808], [1.467, 10.311, 6.557], [2.9, 5.617, 5.602], [6.392, 8.9, 7.4], [5.436, 4.038, 5.686], [5.971, 2.896, 9.716], [4.311, 0.0, 18.827], [0.233, 1.388, 10.238], [0.161, 3.307, 5.654], [8.515, 2.015, 5.482], [4.504, 4.15, 12.032], [0.882, 7.617, 12.432], [1.586, -0.216, 11.782], [2.76, 1.798, 10.106], [0.556, 3.178, 13.367], [6.099, 1.457, 8.834], [7.073, 1.446, 5.912], [10.377, 5.223, 7.406], [4.625, 1.343, 8.11], [3.629, 8.592, 5.766], [8.876, 4.87, 9.443], [6.535, 8.962, 5.761], [9.963, 1.967, 6.184], [4.356, 5.309, 8.025], [1.571, 2.302, 12.376], [9.2, 5.596, 5.086], [1.544, 1.316, 11.108], [3.256, 9.967, 9.468], [4.106, 9.208, 10.589], [9.456, 10.11, 8.866], [1.372, 5.433, 5.134], [4.016, 4.548, 5.015], [2.956, 5.472, 7.227], [5.168, 4.098, 7.301], [2.117, 0.875, 7.631], [9.689, 2.32, 13.452], [3.246, 7.139, 5.194], [9.157, 5.873, 8.259], [6.444, 0.274, 9.878], [4.39, 6.354, 22.682], [2.964, 5.395, 16.638], [0.893, 9.168, 22.637], [6.29, 9.329, 18.57], [6.074, 3.016, 16.896], [0.892, 2.548, 21.147], [4.393, 7.8, 21.16], [2.609, 0.38, 16.933], [6.144, 3.963, 20.665], [2.614, 4.301, 18.543], [7.805, 2.81, 18.986], [9.696, 2.811, 17.106], [4.392, 2.547, 21.149], [5.574, 6.283, 13.411], [9.8, 0.296, 16.858], [6.144, 9.213, 20.675], [0.892, 3.914, 22.622], [7.89, 9.168, 22.636], [7.894, 3.915, 22.622], [2.642, 3.962, 20.666], [6.201, 0.528, 17.319], [0.332, 4.709, 12.908], [2.527, 9.369, 18.561], [7.89, 1.11, 22.678], [0.785, 6.533, 15.034], [7.89, 6.355, 22.68], [2.726, 2.916, 16.932], [6.141, 5.21, 22.252], [4.291, 6.795, 17.31], [4.39, 1.108, 22.68], [0.892, 7.802, 21.162], [0.929, 1.533, 17.412], [6.186, -0.649, 15.489], [2.643, 1.433, 20.865], [9.642, 6.687, 20.87], [7.892, 7.801, 21.161], [9.641, 9.214, 20.68], [8.054, 1.46, 17.493], [6.141, 6.687, 20.869], [2.641, 9.214, 20.678], [9.641, 5.208, 22.252], [9.64, -0.034, 22.261], [2.642, 5.21, 22.252], [0.882, 8.141, 19.092], [9.71, 4.196, 18.614], [0.892, 1.11, 22.676], [9.614, 9.162, 18.575], [6.141, -0.038, 22.259], [0.858, 0.097, 18.775], [9.158, 9.44, 15.397], [0.852, 5.233, 18.4], [4.304, 7.991, 18.996], [1.025, 2.752, 19.005], [4.952, 1.221, 15.27], [7.788, 9.214, 16.811], [9.641, 1.435, 20.866], [4.396, 9.166, 22.634], [8.093, 5.184, 18.092], [4.393, 3.914, 22.622], [4.353, 5.381, 18.824], [0.677, 9.172, 14.942], [2.365, 8.076, 16.781], [6.194, 4.383, 18.441], [9.643, 3.962, 20.664], [6.14, 1.434, 20.866], [7.891, 2.549, 21.147], [2.642, 6.688, 20.87], [4.397, 2.824, 18.978], [4.348, 1.464, 17.503], [2.642, -0.035, 22.26], [7.881, 8.07, 19.078], [0.892, 6.354, 22.681], [8.02, 1.845, 13.654], [10.047, 8.009, 16.774], [8.117, 0.146, 18.935], [5.906, 5.775, 16.867], [5.315, 8.593, 16.796], [2.906, 5.636, 13.605], [5.086, 9.037, 14.068], [5.698, 2.846, 15.16], [7.107, 1.007, 12.392], [7.624, 8.32, 14.419], [1.218, 6.156, 13.364], [4.417, 4.001, 14.639], [7.814, 3.702, 10.064], [2.907, -0.029, 14.139], [7.124, 3.201, 14.287], [2.749, 4.101, 15.485], [8.056, 5.709, 15.498], [1.431, 3.194, 14.752], [6.248, 7.975, 13.262]]}, "run_times": ["melt and quench of 2 cells with the learned potential PET-MAD, 64 runs (163 atoms): 2,420 to 5,878 s each on 4 vCPUs (AMD EPYC, Intel Xeon).", "r²SCAN relaxation, 127 runs (163 atoms): 106 to 1,000 s each on 16 vCPUs (AMD EPYC, Intel Xeon).", "HSE06 single point, 4 runs (163 atoms): 404 to 1,352 s each on 16 vCPUs (AMD EPYC, Intel Xeon)."]}